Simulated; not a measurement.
{"formula": "CaLa3Zn4", "space_group": "P4/mmm", "property": "a calculation that gave no result", "of": {"calculation": "magnetocrystalline anisotropy", "settings": {"functional": "r2SCAN", "self-consistent": false}}, "method": {"name": "magnetocrystalline anisotropy, for the crystal as relaxed in r²SCAN", "program": "dft"}, "caution": "The crystal's structure or ground state is in some doubt; see the notes after the results.", "structure": {"cell": {"a": 5.285, "c": 7.459}, "sites": [["Ca", "1a", 0, 0, 0], ["La", "1b", 0, 0, 0.5], ["La", "1c", 0.5, 0.5, 0], ["La", "1d", 0.5, 0.5, 0.5], ["Zn", "4i", 0, 0.5, 0.2451]], "relaxed_in": "r²SCAN", "starting_structure": "a calculated one from the Alexandria database"}, "ground_state": {"method": "r²SCAN", "program": "dft", "energy_above_hull_meV_per_atom": 11, "magnetic_order": "ferromagnetic", "kind_of_order_is_decided_in_this_method": false}, "notes_on_the_results": {"notes": ["The anisotropy is not settled, since the spins' response to spin–orbit coupling could not be solved.", "The remaining notes are on the crystal's structure and ground state.", "The magnetic order is undecided, since a rougher run with opposed spins, which are slight within the atomic spheres, ended near or below parallel spins and wasn't followed up. DFT often gives a metal weak moments that the real one lacks, so this one's may not be real."]}, "run_times": {"this_calculation": ["r²SCAN single point with force-theorem magnetic anisotropy, stopped by an error (8 atoms, 245 k-points, spin-polarised): 28 s on 16 vCPUs (AMD EPYC)."]}}